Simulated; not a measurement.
{"formula": "HfTiAl6", "space_group": "P4/mmm", "property": "electric field gradients and quadrupole couplings", "method": {"name": "r²SCAN", "program": "dft", "known_error": "In our tests on 74 crystals, 83 quadrupole couplings of various elements lay typically 10% from the measured ones, and within 25% four times in five, though small ones can be far off."}, "notes": ["The gradients are for atoms at rest. Vzz is the tensor's principal value of largest size. A coupling is the size of eQVzz/h, for the isotope's tabulated quadrupole moment Q (Stone, IAEA, INDC(NDS)-0833, 2021). A site's number counts its element's sites in the structure's order.", "Spin–orbit coupling is left out, which can move the gradients at and beside Hf. In our tests it moved some heavy elements' by next to nothing, and Bi's in Bi₂Se₃ by over half."], "caution": "Some of these results are doubtful; see the notes after them.", "values": {"sites": {"Hf": {"Vzz_1e21_V_per_m2": 0.83, "asymmetry": 0.0, "isotope": "177Hf", "quadrupole_coupling_size_MHz": 68.0, "highest_NQR_line_MHz": 14.6}, "Ti": {"Vzz_1e21_V_per_m2": -0.07, "asymmetry": 0.0, "isotope": "49Ti", "quadrupole_coupling_size_MHz": 0.426, "highest_NQR_line_MHz": 0.091}, "Al1": {"Vzz_1e21_V_per_m2": 2.46, "asymmetry": 0.0, "Vzz_axis": "along c", "isotope": "27Al", "quadrupole_coupling_size_MHz": 8.71, "highest_NQR_line_MHz": 2.61}, "Al2": {"Vzz_1e21_V_per_m2": 1.5, "asymmetry": 0.0, "Vzz_axis": "along c", "isotope": "27Al", "quadrupole_coupling_size_MHz": 5.31, "highest_NQR_line_MHz": 1.59}, "Al3": {"Vzz_1e21_V_per_m2": 1.96, "asymmetry": 0.02, "Vzz_axis": "at right angles to c", "isotope": "27Al", "quadrupole_coupling_size_MHz": 6.94, "highest_NQR_line_MHz": 2.08}}}, "structure": {"cell": {"a": 4.011, "c": 8.012}, "sites": [["Hf", "1a", 0, 0, 0], ["Ti", "1b", 0, 0, 0.5], ["Al", "1c", 0.5, 0.5, 0], ["Al", "1d", 0.5, 0.5, 0.5], ["Al", "4i", 0, 0.5, 0.2567]], "relaxed_in": "r²SCAN", "starting_structure": "a calculated one from the Alexandria database"}, "ground_state": {"method": "r²SCAN", "program": "dft", "energy_above_hull_meV_per_atom": 34, "magnetic_order": "none"}, "notes_on_the_results": {"notes": ["By Löwdin's projections, Al1's p orbital along the axis of Vzz holds 0.63 electrons, and the two across it 0.77 each on average; Al2's p orbital along the axis of Vzz holds 0.68 electrons, and the two across it 0.80 each on average; Al3's p orbital along the axis of Vzz holds 0.65 electrons, and the two across it 0.78 each on average. These counts move charge from anions to cations, so they compare only between sites with like neighbours, and to about 0.03 electron. In our tests an imbalance of under 0.2 electron followed the gradient poorly.", "At Hf and Ti, a coarser mesh of k-points may change the gradient by up to a quarter, or by 0.04 × 10²¹ V/m² where it is small."]}, "run_times": {"this_property": ["r²SCAN single point with electric field gradients (8 atoms, 3,072 k-points): 9 s on 16 vCPUs (AMD EPYC).", "r²SCAN single point with electric field gradients (8 atoms, 1,440 k-points): 17 s on 4 vCPUs (AMD EPYC).", "r²SCAN single point (8 atoms, 648 k-points): 12 s on 4 vCPUs (AMD EPYC).", "Together these used 4.3 vCPU-minutes."]}}